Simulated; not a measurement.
{"material": "amorphous Zr₀.₇Al₀.₃O₁.₁₃N₀.₄₈ on 4H-SiC", "family": "amorphous insulators on GaN and silicon carbide", "design": {"channel": "4H-SiC", "host": "Zr", "guest": "Al", "share": 0.3, "nitrogen": 0.3}, "what": "one cell of amorphous Zr₀.₇Al₀.₃O₁.₁₃N₀.₄₈", "formula": "Al12Zr29N20O46", "method": "Quenched from the melt with the learned potential PET-MAD, which also gave the vibrations, and relaxed with its cell in r²SCAN (our DFT code). The gap with vibrations is from one snapshot, so its difference from the gap at rest is noisy. A gap is at Γ. It passes over one filled level for every 20 anions, and up to as many empty ones that are spread over fewer than ten atoms. The optical permittivity is from r²SCAN in VASP.", "check_against_measurements": {"summary": "Barriers for holes were compared with 18 photoemission values from three groups, mostly of simple oxides on GaN. A change of insulator within one group's values was 0.63 eV off, against 1.03 eV for predicting no change, but among the metal oxides alone it was hardly better than predicting no change. Barriers for electrons failed the same check (1.6 eV off, no better than no change), and oxynitrides, the interface's own dipole and the other properties are unchecked.", "properties": {"barrier for holes": {"bar": "missed, with an error in a change of 0.63 eV, where 0.5 was allowed and predicting no change gives 1.03", "least_change_taken_as_resolved": "0.65 eV"}}, "failed": {"barrier for electrons": "an error in a change of 1.63 eV, against a bar of 0.50 and 1.60 for predicting no change"}}, "known_limit": "Against 12 measured cases on GaN and SiC, ten of this method's conduction edges were within about 0.8 eV, as often high as low. MgO's was about 3 eV too low, and that of an oxide of Al and Ti 1.5 eV too high. So a change in the barrier for electrons between insulators was no better than predicting none.", "caveats": ["By our own rule, a cell is partly crystallised if its cations' strongest Bragg peak is over half a perfect crystal's. Glassy ones have 0.15 to 0.4 of it, and some lie between.", "The hybrid's gaps of these glasses can miss those of real films by about 2 eV either way. Silica's is 9.9 eV against a measured 8.9 (Afanas'ev and Stesmans, 2000), and MgO's barriers on GaN are 2.3 eV for holes and 0.1 for electrons, against a measured 1.2 and 2.8 (Supardan and colleagues, 2019)."], "quench_ps": 13.8, "partly_crystallised": false, "density_g_cm3": 4.571, "optical_permittivity_zz": 4.699, "gap_ev": {"r2scan": 3.289, "hse06": 4.115, "dielectric_dependent_pbe0": 4.57, "dielectric_dependent_pbe0_with_vibrations": 4.139}, "cations": {"Al": {"anions_around": 4.083, "median_bond_angstrom": 1.834}, "Zr": {"anions_around": 5.828, "median_bond_angstrom": 2.13}}, "largest_force_left_ev_angstrom": 0.043, "structure_from_learned_potential": {"lattice_angstrom": [[11.303, 0.0, 0.0], [0.0, 11.303, 0.0], [0.0, 0.0, 11.303]], "sites_fractional": [["Al", 0.9111, 0.181, 0.7331], ["O", 0.9915, 0.8501, 0.8487], ["O", 0.6534, 0.3363, 0.5038], ["Al", 0.2444, 0.2894, 0.3156], ["Zr", 0.1506, 0.7345, 0.6521], ["O", 0.4379, 0.982, 0.5865], ["N", 0.0297, 0.0027, 0.3639], ["Zr", 0.9575, 0.2854, 0.4619], ["O", 0.2517, 0.8336, 0.9752], ["O", 0.9439, 0.4177, 0.0974], ["O", 0.0257, 0.8638, 0.6146], ["O", 0.2656, 0.0643, 0.9144], ["O", 0.2957, 0.6638, 0.5739], ["N", 0.7178, 0.0009, 0.0074], ["Zr", 0.2151, 0.2548, 0.6132], ["Al", 0.4441, 0.8315, 0.2091], ["Zr", 0.4814, 0.4004, 0.4534], ["O", 0.5616, 0.0995, 0.7406], ["Al", 0.8524, 0.4609, 0.2141], ["Zr", 0.2292, 0.5082, 0.4933], ["O", 0.2826, 0.8456, 0.7213], ["Al", 0.7733, 0.1077, 0.1334], ["Zr", 0.1862, 0.2265, 0.8921], ["Zr", 0.1003, 0.0007, 0.5352], ["O", 0.2828, 0.1508, 0.2485], ["O", 0.8219, 0.8606, 0.2727], ["O", 0.4963, 0.1688, 0.0075], ["Zr", 0.7767, 0.5052, 0.4515], ["N", 0.0579, 0.2522, 0.7688], ["O", 0.6229, 0.5313, 0.3661], ["N", 0.1528, 0.5058, 0.3215], ["N", 0.0674, 0.7474, 0.282], ["Zr", 0.6823, 0.2236, 0.3561], ["Zr", 0.6858, 0.387, 0.6847], ["O", 0.228, 0.078, 0.6275], ["Zr", 0.6678, 0.7104, 0.7032], ["O", 0.2477, 0.4392, 0.6836], ["N", 0.571, 0.7638, 0.1261], ["N", 0.8769, 0.5983, 0.3084], ["Zr", 0.504, 0.5464, 0.9413], ["Al", 0.0403, 0.6142, 0.3653], ["O", 0.8308, 0.1329, 0.2865], ["Al", 0.2177, 0.5684, 0.9069], ["Zr", 0.0562, 0.4413, 0.7491], ["Zr", 0.1219, 0.4047, 0.0954], ["Zr", 0.6159, 0.8453, 0.9668], ["O", 0.4968, 0.4044, 0.6469], ["Zr", 0.3788, 0.0475, 0.7506], ["N", 0.3873, 0.5419, 0.3937], ["N", 0.1658, 0.4118, 0.9155], ["Zr", 0.3865, 0.8192, 0.5108], ["Zr", 0.9361, 0.679, 0.8869], ["Al", 0.9141, 0.7454, 0.2233], ["O", 0.6934, 0.8962, 0.7517], ["Zr", 0.796, 0.385, 0.9524], ["O", 0.4376, 0.3985, 0.8941], ["N", 0.8242, 0.3605, 0.3428], ["O", 0.8492, 0.7148, 0.7244], ["O", 0.1192, 0.224, 0.0664], ["O", 0.9173, 0.4942, 0.8553], ["N", 0.1044, 0.6287, 0.7995], ["N", 0.2198, 0.8783, 0.4664], ["N", 0.9476, 0.137, 0.5691], ["N", 0.7452, 0.2421, 0.0405], ["N", 0.3083, 0.3201, 0.4656], ["O", 0.3168, 0.736, 0.2002], ["N", 0.3605, 0.6303, 0.8773], ["O", 0.7841, 0.7823, 0.9403], ["O", 0.6812, 0.0845, 0.4682], ["Zr", 0.6519, 0.1442, 0.9117], ["N", 0.455, 0.9134, 0.8855], ["O", 0.0834, 0.3771, 0.5545], ["Zr", 0.1487, 0.7665, 0.1069], ["Zr", 0.6169, 0.6053, 0.2024], ["O", 0.1821, 0.5869, 0.0665], ["O", 0.6633, 0.4664, 0.8559], ["O", 0.2825, 0.3744, 0.1833], ["O", 0.4769, 0.5306, 0.127], ["O", 0.588, 0.6912, 0.8554], ["O", 0.563, 0.7944, 0.5895], ["O", 0.4659, 0.8423, 0.36], ["O", 0.07, 0.6208, 0.5229], ["O", 0.7903, 0.9043, 0.5463], ["O", 0.1674, 0.9408, 0.181], ["O", 0.8596, 0.4021, 0.5845], ["Al", 0.3835, 0.3826, 0.7527], ["Zr", 0.8755, 0.8978, 0.7087], ["O", 0.0864, 0.2517, 0.3242], ["N", 0.9674, 0.7572, 0.0637], ["Zr", 0.0874, 0.1016, 0.2069], ["N", 0.3255, 0.2308, 0.758], ["Zr", 0.8918, 0.9284, 0.9828], ["O", 0.6929, 0.5589, 0.6106], ["Zr", 0.459, 0.1509, 0.1747], ["Al", 0.1383, 0.8798, 0.3292], ["Zr", 0.6157, 0.9786, 0.6063], ["Al", 0.3485, 0.788, 0.8524], ["N", 0.7762, 0.2661, 0.7908], ["O", 0.4128, 0.9717, 0.138], ["O", 0.5136, 0.283, 0.3114], ["O", 0.6251, 0.1069, 0.2179], ["Al", 0.3438, 0.9605, 0.9975], ["O", 0.7342, 0.5083, 0.1108], ["O", 0.885, 0.0455, 0.8161], ["Zr", 0.3144, 0.5554, 0.2337], ["Zr", 0.8446, 0.9843, 0.3918], ["O", 0.9373, 0.0538, 0.1046]]}, "structure_after_r2scan": {"lattice_angstrom": [[11.333, -0.041, 0.166], [-0.041, 11.543, 0.185], [0.166, 0.185, 11.073]], "sites_fractional": [["Al", 0.917, 0.1824, 0.7385], ["O", 0.9884, 0.8489, 0.8495], ["O", 0.6523, 0.3324, 0.5004], ["Al", 0.2515, 0.2788, 0.3142], ["Zr", 0.1469, 0.7352, 0.6469], ["O", 0.4408, 0.9887, 0.5882], ["N", 0.0277, 0.0008, 0.3654], ["Zr", 0.9617, 0.2925, 0.4611], ["O", 0.2443, 0.8381, 0.9719], ["O", 0.9425, 0.4212, 0.0933], ["O", 0.0268, 0.8688, 0.6166], ["O", 0.2676, 0.0712, 0.9234], ["O", 0.2934, 0.6677, 0.5627], ["N", 0.7186, 0.9968, 0.0101], ["Zr", 0.2063, 0.2546, 0.6158], ["Al", 0.4431, 0.8258, 0.2098], ["Zr", 0.4807, 0.3923, 0.4479], ["O", 0.563, 0.1035, 0.7409], ["Al", 0.8523, 0.4674, 0.2105], ["Zr", 0.2302, 0.5091, 0.4912], ["O", 0.2818, 0.8388, 0.713], ["Al", 0.7766, 0.1019, 0.1335], ["Zr", 0.1881, 0.2325, 0.9003], ["Zr", 0.1045, 0.0051, 0.5359], ["O", 0.2904, 0.1471, 0.2468], ["O", 0.8219, 0.8624, 0.2693], ["O", 0.5057, 0.1662, 0.0069], ["Zr", 0.773, 0.5013, 0.4484], ["N", 0.0591, 0.2567, 0.779], ["O", 0.6197, 0.5261, 0.3642], ["N", 0.1492, 0.5125, 0.3195], ["N", 0.0628, 0.753, 0.2877], ["Zr", 0.6883, 0.2238, 0.353], ["Zr", 0.685, 0.3823, 0.6835], ["O", 0.2301, 0.0818, 0.6285], ["Zr", 0.6703, 0.7105, 0.6943], ["O", 0.2466, 0.4399, 0.6802], ["N", 0.5686, 0.7596, 0.1245], ["N", 0.8772, 0.5982, 0.3095], ["Zr", 0.4998, 0.5452, 0.933], ["Al", 0.0386, 0.6162, 0.3687], ["O", 0.8379, 0.1339, 0.2829], ["Al", 0.2177, 0.57, 0.9065], ["Zr", 0.0577, 0.4443, 0.7554], ["Zr", 0.1187, 0.4064, 0.1044], ["Zr", 0.6142, 0.8469, 0.9619], ["O", 0.4964, 0.4032, 0.6419], ["Zr", 0.3809, 0.0578, 0.7518], ["N", 0.3868, 0.5338, 0.3853], ["N", 0.1641, 0.4158, 0.9187], ["Zr", 0.3843, 0.8265, 0.5177], ["Zr", 0.9349, 0.6782, 0.8908], ["Al", 0.912, 0.7459, 0.228], ["O", 0.691, 0.8953, 0.7573], ["Zr", 0.7929, 0.3841, 0.9542], ["O", 0.4213, 0.4058, 0.8914], ["N", 0.8268, 0.3612, 0.3379], ["O", 0.848, 0.7184, 0.7276], ["O", 0.1135, 0.2302, 0.074], ["O", 0.9127, 0.4967, 0.8529], ["N", 0.1035, 0.63, 0.8013], ["N", 0.2219, 0.8873, 0.4639], ["N", 0.9646, 0.1475, 0.5737], ["N", 0.75, 0.2367, 0.0417], ["N", 0.3062, 0.3195, 0.4645], ["O", 0.3153, 0.7333, 0.1984], ["N", 0.3597, 0.6379, 0.8794], ["O", 0.7827, 0.7822, 0.9481], ["O", 0.6911, 0.0875, 0.4734], ["Zr", 0.6625, 0.142, 0.9101], ["N", 0.4504, 0.9144, 0.8826], ["O", 0.0813, 0.382, 0.5569], ["Zr", 0.1485, 0.7621, 0.1095], ["Zr", 0.6122, 0.602, 0.1975], ["O", 0.178, 0.5874, 0.0677], ["O", 0.6572, 0.4551, 0.8562], ["O", 0.2789, 0.3749, 0.1849], ["O", 0.4781, 0.5264, 0.1203], ["O", 0.5938, 0.6889, 0.8527], ["O", 0.5629, 0.8024, 0.5909], ["O", 0.466, 0.8368, 0.3617], ["O", 0.0691, 0.6204, 0.527], ["O", 0.7918, 0.9038, 0.5481], ["O", 0.1666, 0.9424, 0.1765], ["O", 0.8544, 0.3998, 0.5813], ["Al", 0.3794, 0.3827, 0.747], ["Zr", 0.8741, 0.8985, 0.713], ["O", 0.0928, 0.2482, 0.3269], ["N", 0.9676, 0.7519, 0.0663], ["Zr", 0.0851, 0.0981, 0.2053], ["N", 0.323, 0.2341, 0.7564], ["Zr", 0.8912, 0.9207, 0.9896], ["O", 0.693, 0.558, 0.611], ["Zr", 0.4669, 0.138, 0.1771], ["Al", 0.1363, 0.8819, 0.3296], ["Zr", 0.6161, 0.9814, 0.6102], ["Al", 0.3454, 0.7922, 0.85], ["N", 0.7783, 0.2648, 0.7908], ["O", 0.4158, 0.9652, 0.1378], ["O", 0.5183, 0.2756, 0.3083], ["O", 0.632, 0.098, 0.2258], ["Al", 0.3383, 0.9588, 0.001], ["O", 0.7355, 0.5104, 0.1074], ["O", 0.8835, 0.0446, 0.8151], ["Zr", 0.3137, 0.5526, 0.2266], ["Zr", 0.8441, 0.9827, 0.3871], ["O", 0.9402, 0.0483, 0.1022]]}, "run_times": ["r²SCAN and HSE06 on the channel's crystal in our DFT code (8 atoms): 8 s on 16 vCPUs (Intel Xeon).", "melt, quench and vibrations of the glass with PET-MAD, 6 runs (107 atoms): 2,215 to 2,311 s each on 4 vCPUs (AMD EPYC).", "r²SCAN relaxation of the glass in our DFT code, 6 runs (107 atoms): 127 to 222 s each on 16 vCPUs (AMD EPYC, Intel Xeon).", "levels of the glass in our DFT code, once with HSE06 and twice with dielectric-dependent PBE0, 6 runs (107 atoms): 188 to 457 s each on 16 vCPUs (AMD EPYC, Intel Xeon).", "melt and quench of the insulator on the channel with PET-MAD, 10 runs (283 atoms): 1,359 to 3,996 s each on 16 vCPUs (AMD EPYC).", "r²SCAN relaxation of the stack in our DFT code, 10 runs (379 atoms): 207 to 467 s each on 16 vCPUs (AMD EPYC, Intel Xeon)."]}